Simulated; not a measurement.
{"formula": "InAsS3", "space_group": "Pnma", "property": "point defect", "of": {"defect": "Mg on In's site"}, "method": {"name": "DD-RSH-CAM supercell at one k-point, with the atoms held where r²SCAN+rVV10 left them after a search in PBEsol, and corrected for its size", "program": "VASP 6.6.1, with our DFT code for the band gap and the permittivities, and pydefect 0.10.1 for the correction", "known_error": "Four deep acceptors' levels were 0.4 to 1.2 eV deeper than measured."}, "notes": ["Charges from +1 to −1 were calculated, in a supercell of 60 atoms whose images lie 9.5 Å apart. There, at one mean-value k-point, away from Γ, VASP relaxed nine defect structures with PBEsol, and then, with r²SCAN+rVV10, the best at each charge that the defect held. A relaxation stops, often at its first step in the second functional, once it is predicted to gain under 4 meV more in the first or 8 meV in the second, and that gain is counted. One that runs out of steps may have up to 50 meV left. The size correction (after Kumagai and Oba) uses a static permittivity of 12 to 30 by axis.", "VASP then ran DD-RSH-CAM on four of the defect's structures and on the perfect cell, with the atoms held. Those are the states that were stable in r²SCAN or might become so, and the hybrid hasn't tested any other charge. The valence-band top is the perfect cell's highest level, moved by r²SCAN's step from its k-point to the true top, and the gap of 1.9 eV is DD-RSH-CAM's by our DFT code. DD-RSH-CAM's share of exact exchange falls from 100% at short range to 13% at long range, which is the inverse of the crystal's electronic permittivity, and is half way between at 0.4 Å.", "This Mg has no valence electron left to give once the defect's charge is −1, so at +1 the further holes are on the host's atoms. Only the nearest neighbours are listed, so longer bonds may be left out.", "The remaining notes are on the crystal's structure and ground state.", "The gap in r²SCAN+rVV10 is typically 20 to 30% too narrow, by our tests."], "structure": {"cell": {"a": 9.501, "b": 3.68, "c": 13.216}, "sites": [["In", "4c", 0.1467, 0.25, 0.0414], ["As", "4c", 0.0479, 0.25, 0.634], ["S", "4c", 0.0011, 0.25, 0.8794], ["S", "4c", 0.1583, 0.25, 0.4807], ["S", "4c", 0.3162, 0.25, 0.2001]], "relaxed_in": "r²SCAN+rVV10", "starting_structure": "a guess, made by putting other elements into another crystal's structure, and relaxing or resizing it with learned potentials"}, "values": {"host_band_gap_eV": 1.87, "stable_charges": [1, -1], "transition_levels": [{"charges": "+1/-1", "above_valence_band_eV": 0.92, "below_conduction_band_eV": 0.95}]}, "ground_state": {"method": "r²SCAN+rVV10", "program": "our DFT code", "energy_above_hull_meV_per_atom": 43, "magnetic_order": "none"}, "notes_on_the_results": {"notes": ["As the Fermi level rises through the gap, the defect's charge goes from +1 to −1. (+1/−1) lies 0.92 eV above the valence-band top and 0.95 eV below the conduction-band bottom. It takes more than one electron at once (negative U), and there the charge 0 lies 0.41 eV higher.", "Counting from the valence-band top, the study from r²SCAN+rVV10's energies, in HSE06's gap of 1.7 eV, has (+1/−1) at 0.66 eV. That puts (+1/−1) 1.00 eV below HSE06's conduction-band bottom.", "At a charge of −1, it has 6 S at 2.50 to 2.71 Å, where In had 6 S at 2.54 to 2.73 Å. At a charge of +1, it has 6 S at 2.51 to 2.67 Å, where In had 6 S at 2.54 to 2.73 Å, and lies 0.5 Å off the site, and 2 S atoms have moved 0.8 Å off their sites, and two S have formed a bond of 2.10 Å.", "The remaining notes are on the crystal's structure and ground state.", "An estimate puts this formula's other structure higher. It rests on a stored DFT result in our DFT code's r²SCAN, shifted by a fit to the scale of our DFT code's r²SCAN+rVV10. Only the shift depends on a structure that a learned potential relaxed."]}, "run_times": {"this_property": ["Our DFT code, r²SCAN DFPT permittivity and Born charges with their ground state (20 atoms, 60 k-points, further k-points of its own for the field's response): 2.1 min on 16 vCPUs (AMD EPYC).", "Our DFT code, RPA@r²SCAN dielectric matrix at one q-point with its ground state (20 atoms, 3 k-points, 1,928 empty bands, 150 eV screening cutoff): 1.9 min on 16 vCPUs (Intel Xeon).", "Our DFT code, DD-RSH-CAM single point (20 atoms, 32 k-points): 93 s on 32 vCPUs (AMD EPYC).", "Our DFT code, DD-RSH-CAM's screened stand-in single point with band energies (20 atoms, 32 k-points, bands at 4 k-points): 1.7 min on 32 vCPUs (AMD EPYC).", "Our DFT code, r²SCAN single point, 2 runs (20 atoms): 17 s (20 k-points) and 25 s (84 k-points) on 4 vCPUs (AMD EPYC).", "Our DFT code, r²SCAN single point with band energies (20 atoms, 20 k-points, bands at 68 k-points): 10 s on 16 vCPUs (AMD EPYC).", "Our DFT code, r²SCAN single point with band energies, 3 runs (20 atoms, 20 k-points): from 14 s (bands at 7 k-points) to 28 s (bands at 18 k-points) on 4 vCPUs (AMD EPYC), summing to 58 s.", "Our DFT code, HSE06 single point with band energies (20 atoms, 32 k-points, bands at 3 k-points): 3.2 min on 32 vCPUs (Intel Xeon).", "Our DFT code, r²SCAN single point with band energies (20 atoms, 48 k-points, bands at 4 k-points): 23 s on 4 vCPUs (Intel Xeon).", "Our DFT code, r²SCAN DFPT Γ-point phonons, permittivity and Born charges with their ground state (20 atoms, 60 k-points, further k-points of its own for the field's response): 4.6 min on 16 vCPUs (Intel Xeon).", "pydefect, finite-size charge corrections, 16 runs: 2 to 5 s each on 4 vCPUs, summing to 43 s.", "Its runs, timed or not, include those on the perfect crystal, and the semilocal search for the defect's structures."]}}